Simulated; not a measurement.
{"formula": "BaCu3O4", "space_group": "Cmmm", "property": "Raman spectrum", "method": {"name": "harmonic modes at Γ, from force constants by displacements in r²SCAN", "program": "The DFT code, with our own scripts for the modes and their symmetries", "known_error": "In our tests on 11 magnets with a gap, ten of them with a U, half of 62 measured Raman lines were met within 1.2%, and nine in ten within 3.8%."}, "notes": ["Scattering by magnons is left out.", "The remaining notes are on the crystal's structure and ground state.", "r²SCAN can choose the wrong magnetic order, or give one to a crystal that really has none."], "caution": "The crystal's structure or ground state is in some doubt; see the notes after the results.", "structure": {"cell": {"a": 5.508, "b": 10.974, "c": 3.955}, "sites": [["Ba", "2a", 0, 0, 0], ["Cu", "2c", 0.5, 0, 0.5], ["Cu", "4j", 0, 0.2472, 0.5], ["O", "8q", 0.2425, 0.3721, 0.5]], "relaxed_in": "r²SCAN", "starting_structure": "a calculated one from the Materials Project"}, "values": {"lines_allowed_by_symmetry": 9, "strongest_line_cm-1": null, "strongest_line_percent_of_area": null, "strongest_line_efficiency_1e-9_per_cm_per_sr": null, "total_efficiency_1e-9_per_cm_per_sr": null, "lines": [{"frequency_cm-1": 130, "symmetry": "B3g", "kinetic_energy_and_motion": "Cu 85%, O 15%"}, {"frequency_cm-1": 148, "symmetry": "B3g", "kinetic_energy_and_motion": "O 85%, Cu 15%"}, {"frequency_cm-1": 179, "symmetry": "B2g", "kinetic_energy_and_motion": "O 100%"}, {"frequency_cm-1": 234, "symmetry": "Ag", "kinetic_energy_and_motion": "Cu 91%"}, {"frequency_cm-1": 292, "symmetry": "B1g", "kinetic_energy_and_motion": "Cu 71%, O 29%"}, {"frequency_cm-1": 382, "symmetry": "B1g", "kinetic_energy_and_motion": "O 90%; stretches Cu–O"}, {"frequency_cm-1": 504, "symmetry": "B1g", "kinetic_energy_and_motion": "O 82%, Cu 18%; stretches Cu–O"}, {"frequency_cm-1": 556, "symmetry": "Ag", "kinetic_energy_and_motion": "O 96%; stretches Cu–O"}, {"frequency_cm-1": 593, "symmetry": "Ag", "kinetic_energy_and_motion": "O 95%; stretches Cu–O"}], "optical_modes_by_where_symmetry_allows_them": {"Raman": "3Ag + 3B1g + B2g + 2B3g", "infrared": "3B1u + 4B2u + 4B3u", "neither Raman nor infrared": "Au"}}, "ground_state": {"method": "r²SCAN", "program": "dft", "energy_above_hull_meV_per_atom": 11, "magnetic_order": "antiferromagnetic"}, "notes_on_the_results": {"notes": ["The lines' areas aren't calculated. The DFT code gives a magnet's only in a GGA, and in PBEsol without a U this one has no gap, or almost none.", "A separate calculation of its harmonic spectrum, by frozen waves, found no imaginary mode at its own wavevectors.", "The remaining notes are on the crystal's structure and ground state.", "Learned potentials relaxed some other structures of this formula and put them higher, and DFT didn't calculate them, so one may still be lower.", "Without a U, the gap in r²SCAN of a compound with moments on an open d shell can be several times too narrow."]}, "run_times": {"this_property": ["r²SCAN finite-difference Γ-point phonons with their ground state (16 atoms, 96 k-points, spin-polarised): 12 min on 16 vCPUs (AMD EPYC).", "PBEsol single point (16 atoms, 48 k-points, spin-polarised): 12 s on 4 vCPUs (AMD EPYC).", "Together these used 3.2 vCPU-hours."]}}